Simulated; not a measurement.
{"formula": "CuAuAl", "space_group": "C2/m", "property": "relaxed structure and formation energy", "method": {"name": "r²SCAN", "program": "our DFT code", "known_error": "On alloys and other crystals with few anions or none in our tests, it missed measured formation enthalpies by 0.05 eV per atom and volumes by 1.5% on average. Its competing phases and elements may have used any of our builds. Put on one zero, their energies agreed within 0.13 meV per atom in nine of ten, but about one magnetic run in fifty ended in another state."}, "notes": ["A learned potential took the relaxation's first steps, and DFT finished it. No distortion of lower symmetry was looked for, except any that an order of spins or orbitals brings, so the crystal may be unstable against one.", "The values with spin–orbit coupling rest on a further run, with no atom moved. All the others leave it out. In our tests on six compounds, our DFT code and VASP differed by 0.01 eV per atom on average in the coupling's effect on the formation energy.", "The hull is built from a list of measured and predicted phases of these elements, in the same method. Most of those were relaxed by a learned potential and then loosely by DFT, which in a few left the potential's cell as it was.", "In our tests the cohesive energies of 22 transition metals missed by 0.4 eV per atom on average, and a compound carries its elements' errors in proportion.", "The states at the Fermi level are averaged over about 0.1 eV.", "The formation energy is relative to fcc Cu, fcc Au and fcc Al."], "values": {"formation_energy_eV_per_atom": -0.28, "energy_above_hull_meV_per_atom": 20, "cohesive_energy_eV_per_atom": 3.92, "band_gap_eV": 0.0, "states_at_fermi_level_per_eV_per_atom": 0.27, "unenhanced_sommerfeld_coefficient_mJ_per_K2_per_mol_of_atoms": 0.64, "density_g_per_cm3": 10.21, "volume_Å3_per_atom": 15.59, "magnetic_order": "none", "formation_energy_with_spin_orbit_eV_per_atom": -0.304, "band_gap_with_spin_orbit_eV": 0.0, "states_at_fermi_level_with_spin_orbit_per_eV_per_atom": 0.27, "dimensions_of_bonding": 3, "is_polar": false, "nearest_neighbours_Å": {"Au–Al": 2.55, "Cu–Cu": 2.55}, "neighbours": {"Cu": "3 Cu (2 at 2.55 and 1 at 2.69 Å), 3 Al (2 at 2.66 and 1 at 2.72 Å) and 5 Au (2 at 2.69, 1 at 2.70 and 2 at 2.74 Å)", "Au": "4 Al (1 at 2.55, 1 at 2.58 and 2 at 2.59 Å), 5 Cu (2 at 2.69, 1 at 2.70 and 2 at 2.74 Å) and 1 Au at 3.02 Å", "Al": "4 Au (1 at 2.55, 1 at 2.58 and 2 at 2.59 Å), 3 Cu (2 at 2.66 and 1 at 2.72 Å) and 3 Al (1 at 3.02 and 2 at 3.10 Å)"}, "lowest_mixture_of_other_formulas": [{"formula": "Cu2AuAl", "space_group": "Pmmn", "share_of_atoms": 0.667, "formation_energy_eV_per_atom": -0.245, "structure_is_by_analogy": true}, {"formula": "Au7Al4", "space_group": "P2_1/m", "share_of_atoms": 0.183, "formation_energy_eV_per_atom": -0.349, "structure_is_from": "our own calculations"}, {"formula": "AuAl2", "space_group": "Fm-3m", "share_of_atoms": 0.15, "formation_energy_eV_per_atom": -0.483, "structure_is_from": "the Materials Project"}], "energy_above_that_mixture_meV_per_atom": 20}, "structure": {"cell": {"a": 8.335, "b": 3.624, "c": 6.428, "beta": 105.52}, "sites": [["Cu", "4i", 0.1405, 0, 0.4346], ["Au", "4i", 0.4039, 0, 0.2651], ["Al", "4i", 0.3247, 0, 0.854]], "relaxed_in": "r²SCAN", "before_relaxation": {"source": "a calculated one from the Alexandria database", "space_group": "C2/m", "cell": {"a": 8.578, "b": 3.551, "c": 6.534, "beta": 105.05}, "sites": [["Cu", "4i", 0.1396, 0, 0.432], ["Au", "4i", 0.4019, 0, 0.2614], ["Al", "4i", 0.329, 0, 0.8542]]}}, "notes_on_the_results": {"notes": ["Another structure of this formula, one from Alexandria in space group I4mm, lies 6 meV per atom below the crystal. That structure has a formation energy of −0.286 eV per atom and 14.4 Å³ per atom, and is listed with 3 atoms in its primitive cell. On its own mesh of k-points, that structure's gap is zero in r²SCAN.", "No lower state came from starting with parallel spins."]}, "run_times": {"relaxation_and_ground_state": ["The learned potential PET-MAD, first guess at the structure, which DFT may not use (6 atoms): 11 s on 4 vCPUs (AMD EPYC).", "Our DFT code, r²SCAN single point, 5 runs (6 atoms): from 9 s (98 k-points, spin-polarised) to 21 s (972 k-points) on 4 vCPUs (Intel Xeon), summing to 79 s.", "Our DFT code, r²SCAN relaxation, 2 runs (6 atoms): 5 s (450 k-points, 5 steps) and 37 s (972 k-points, 6 steps) on 16 vCPUs.", "Our DFT code, r²SCAN single point with band energies (6 atoms, 480 k-points, bands at 614 k-points): 9 s on 16 vCPUs (Intel Xeon).", "Our DFT code, r²SCAN single point with density of states (6 atoms, 240 k-points, 1,920-point k-mesh for the density of states): 11 s on 16 vCPUs (Intel Xeon).", "Our DFT code, r²SCAN+SOC single point with density of states (6 atoms, 240 k-points, 1,920-point k-mesh for the density of states): 16 s on 16 vCPUs (AMD EPYC).", "Together these used 27 vCPU-minutes."]}}